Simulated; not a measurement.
{"formula": "Mg4Rh2GeSi", "space_group": "P-6m2", "property": "Bader charges", "method": {"name": "r²SCAN, with Bader's analysis of the density", "program": "our DFT code", "known_error": "In our tests on over 100 crystals, our DFT code's and VASP's mean charges of an element differed by 0.01 e in the median, and by about 0.3 e at most, in perchlorates, where our DFT code's match a calculation with all the electrons."}, "notes": ["Sites are numbered by element in the order of the structure's list, and are given only where an element's atoms differ by 0.05 e or more.", "A Bader charge is not an oxidation state: in a salt it's usually smaller, and in an alloy it also counts how the atoms share the space.", "Our own script averages the atoms' charges, and gives any maximum of the density on a bond between two like atoms of a non-metal or metalloid to those atoms.", "Electrons between the atoms, as in an electride, count as an atom's unless the density has a maximum there."], "structure": {"cell": {"a": 4.217, "c": 8.827}, "sites": [["Mg", "2g", 0, 0, 0.3369], ["Mg", "2h", "1/3", "2/3", 0.1676], ["Rh", "1a", 0, 0, 0], ["Rh", "1d", "1/3", "2/3", 0.5], ["Ge", "1e", "2/3", "1/3", 0], ["Si", "1f", "2/3", "1/3", 0.5]], "relaxed_in": "r²SCAN", "starting_structure": "a calculated one from the Open Quantum Materials Database"}, "values": {"mean_charges_e": {"Mg": 1.53, "Rh": -2.6, "Ge": -0.55, "Si": -0.38}, "charges_of_unlike_sites_e": {"Rh1": -2.47, "Rh2": -2.73}, "mean_basin_volumes_Å3": {"Mg": 6.5, "Rh": 33.1, "Ge": 22.4, "Si": 21.4}}, "ground_state": {"method": "r²SCAN", "program": "our DFT code", "energy_above_hull_meV_per_atom": 22, "magnetic_order": "none"}, "run_times": {"this_property": ["Our DFT code, r²SCAN single point with Bader charges (8 atoms, 864 k-points): 25 s on 4 vCPUs (AMD EPYC)."]}}